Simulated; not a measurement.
{"formula": "CaSi(BO3)2", "space_group": "R-3", "property": "point defect", "of": {"defect": "interstitial H"}, "method": {"name": "HSE06 supercell at one k-point, with the atoms held where r²SCAN left them after a search in PBEsol, and corrected for its size", "program": "VASP 6.6.1, with our DFT code for the band gap and the permittivities, and pydefect 0.10.1 for the correction", "known_error": "Hydrogen's levels were 0.09 eV from measured ones on average in eight semiconductors, though in wide gaps it came out deep where a shallow state is also seen."}, "notes": ["Charges from +1 to −1 were calculated, in a supercell of 110 atoms whose images lie 10.6 Å apart. There, at one mean-value k-point, away from Γ, VASP relaxed ten defect structures with PBEsol, and then, with r²SCAN, the best at each charge that the defect held. A relaxation stops, often at its first step in the second functional, once it is predicted to gain under 4 meV more in the first or 8 meV in the second, and that gain is counted. One that runs out of steps may have up to 50 meV left. The size correction (after Kumagai and Oba) uses a static permittivity of 7.3 to 9.0 by axis.", "Only its likeliest places were calculated, so a lower one may have been missed. Only the nearest neighbours are listed, so longer bonds may be left out.", "The remaining notes are on the crystal's structure and ground state.", "The gap in r²SCAN is typically 20 to 30% too narrow, by our tests."], "caution": "Some of these results are doubtful; see the notes after them.", "values": {"host_band_gap_eV": 7.85, "stable_charges": [1, -1], "transition_levels": [{"charges": "+1/-1", "above_valence_band_eV": 4.36, "below_conduction_band_eV": 3.49}]}, "structure": {"cell": {"a": 4.616, "c": 15.314}, "sites": [["Ca", "3a", 0, 0, 0], ["Si", "3b", 0, 0, 0.5], ["B", "6c", 0, 0, 0.2307], ["O", "18f", 0.0102, 0.4048, 0.9016]], "relaxed_in": "r²SCAN", "starting_structure": "a calculated one from the Open Quantum Materials Database"}, "ground_state": {"method": "r²SCAN", "program": "our DFT code", "energy_above_hull_meV_per_atom": 68, "magnetic_order": "none"}, "notes_on_the_results": {"notes": ["VASP then ran HSE06 on three of the defect's structures and on the perfect cell, with the atoms held. Those are the states that were stable in r²SCAN or might become so, and the hybrid hasn't tested any other charge. The valence-band top is the perfect cell's highest level, moved by r²SCAN's step from its k-point to the true top, and the gap of 7.9 eV is HSE06's by our DFT code.", "As the Fermi level rises through the gap, the defect's charge goes from +1 to −1. (+1/−1) lies 4.36 eV above the valence-band top and 3.49 eV below the conduction-band bottom. It takes more than one electron at once (negative U), and there the charge 0 lies 1.25 eV higher.", "Counting from the valence-band top, the study from r²SCAN's energies, in the same gap, has (+1/−1) at 4.32 eV.", "At a charge of +1, it has 1 O at 1.00 Å. At a charge of −1, it has 1 B at 1.22 Å.", "HSE06 often makes so wide a gap too narrow, by a few tenths of an eV or, in the widest, by over 2 eV, so levels may lie further from one edge or both than is given, and one just inside the true gap may be missed."]}, "run_times": {"this_property": ["Our DFT code, r²SCAN single point (10 atoms, 100 k-points): 5 s on 4 vCPUs (AMD EPYC).", "Our DFT code, HSE06 single point with band energies (10 atoms, 4×4×4 k-mesh, bands at 2 k-points): 29 s on 16 vCPUs (AMD EPYC).", "Our DFT code, r²SCAN single point with band energies (10 atoms, 200 k-points, bands at 4 k-points): 9 s on 4 vCPUs (AMD EPYC).", "Our DFT code, r²SCAN DFPT Γ-point phonons, permittivity and Born charges with their ground state (10 atoms, 100 k-points, further k-points of its own for the field's response): 13 s on 16 vCPUs (AMD EPYC).", "pydefect, finite-size charge corrections, 12 runs: 2 to 3 s each on 4 vCPUs, summing to 32 s.", "Its runs, timed or not, include those on the perfect crystal, and the semilocal search for the defect's structures."]}}